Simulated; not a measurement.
{"formula": "CrB2", "space_group": "P6_3/mmc", "property": "magnetocrystalline anisotropy and orbital moments", "method": {"name": "r²SCAN with spin–orbit coupling, in the projected form, by second variation, summed by tetrahedra, without the spins' canting", "program": "dft", "known_error": "On 20 ferromagnetic metals in our tests, given their measured structures and orders, it had the measured easy direction for 16 and the anisotropy constant within a factor of two for 10, but another order can reverse its sign. r²SCAN has no unique form for spins that can tilt. On 60 random magnets with small cells, in the DFT code but with smearing, older PAW data and coarser k-meshes, the spin–orbit part in its multicollinear form, which we trust less, differed from the projected form's by a median of 21%, and had the other sign for 6."}, "notes": ["The anisotropy is for 0 K, and includes the dipolar energy.", "The remaining notes are on the crystal's structure and ground state.", "r²SCAN puts the magnetic metals Cr, Fe and Co too low in energy beside many of their compounds, so one that has been made can seem unstable, most of all where that element is among its competing phases."], "caution": "The crystal's structure or ground state is in some doubt; see the notes after the results.", "structure": {"cell": {"a": 2.904, "c": 12.737}, "sites": [["Cr", "4f", "1/3", "2/3", 0.639], ["B", "2b", 0, 0, 0.25], ["B", "2c", "1/3", "2/3", 0.25], ["B", "4f", "1/3", "2/3", 0.025]], "relaxed_in": "r²SCAN", "starting_structure": "a guess, made by putting other elements into another crystal's structure, and relaxing or resizing it with learned potentials"}, "values": {"anisotropy_constant_MJ_per_m3": 0.0053, "anisotropy_energy_meV_per_magnetic_atom": 0.0008, "easy_axis": "c", "hard_axis": "a", "direction_is_clear_of_the_k_point_error": true}, "ground_state": {"method": "r²SCAN", "program": "dft", "energy_above_hull_meV_per_atom": 11, "magnetic_order": "antiferromagnetic", "kind_of_order_is_decided_in_this_method": false}, "notes_on_the_results": {"notes": ["In the calculated order, spins are parallel out to 2.83 Å, and opposed in 2/3 of the Cr–Cr pairs at 2.90 Å and in 2/3 at 3.92 Å. The real crystal's pattern can be another.", "Spin–orbit coupling is added to the collinear state by second variation. In r²SCAN the spin moments within atomic spheres are Cr ±0.32 μB.", "The easiest direction is c. Spins along [120] cost 0.0008 meV per magnetic atom more, and along a, the hardest, 0.0011. The barrier between the first two is K = 0.0053 MJ/m³, to within about 0.0017 from the k-points and how they are summed. The order has less symmetry than the crystal, and this is for the domain whose spins are reversed by the shortest step along [110] and kept by that along a.", "In meV per magnetic atom, the energy along [120] less that along c is made of −0.0006 from spin–orbit coupling in second variation with smearing, +0.0000 from removing the smearing and +0.0013 from the dipolar fields between the atoms (without a sample's shape). Half the change in each element's spin–orbit energy is Cr −0.0006, B +0.0000. That splits what two elements cause together equally between them, and would add up to the first part if second order were exact.", "Orbital moments projected on orthogonalised (Löwdin) atomic orbitals are all under 0.002 μB.", "The dipolar part is summed over the spin density of the run without spin–orbit coupling. It leaves out each atom's field on itself, taking an atom to be all the points that lie nearest to it. With touching spheres as the atoms, it would be +0.0010 meV per magnetic atom, in place of +0.0013.", "In its projected form, r²SCAN sees the spin density only along the direction that is being tested, so a tilt of the spins away from that direction has no exchange field. Symmetry lets the spins cant when they lie along some of these directions. The projected form leaves out the energy of that canting, which can exceed the whole anisotropy, and reverse its sign.", "The finest k-mesh has 2,352 points. The directions' energies are summed on it by tetrahedra, which have no smearing but converge more slowly with the k-mesh. The density, the spin and orbital moments and the elements' shares have a Gaussian smearing of 0.1 eV. The PAW data and the cutoff, of 528 eV, are the defaults of the DFT code.", "The remaining notes are on the crystal's structure and ground state.", "The crystal lies 11 meV per atom above another structure of this formula, a measured one (COD 1510641) in space group P6/mmm.", "The magnetic order is undecided, since the lowest states are too close to rank with confidence. DFT often gives a metal weak moments that the real one lacks, so this one's may not be real."]}, "run_times": {"this_property": ["r²SCAN single point (24 atoms, 294 k-points, spin-polarised): 18 s on 8 vCPUs (Intel Xeon).", "NumPy and SciPy, dipolar sum over the spin density: 7 s on 8 vCPUs (Intel Xeon).", "r²SCAN single point with force-theorem magnetic anisotropy, continued from the converged state (24 atoms, 294 k-points, 2,352-point k-mesh for the non-self-consistent bands, spin-polarised): 3.9 min on 8 vCPUs (Intel Xeon).", "Together these used 34 vCPU-minutes."]}}